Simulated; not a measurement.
{"formula": "MnAl3", "space_group": "I4/mmm", "property": "surface energy and work function", "of": {"face": "(0 0 1)", "terminations": ["2 Al, with MnAl at 1.96 Å beneath it as cut", "MnAl, with 2 Al at 1.96 Å beneath it as cut"]}, "method": {"name": "r²SCAN on a slab", "program": "dft", "known_error": "In our r²SCAN tests on four faces of Fe and Ni, work functions were 0.25 to 1.0 eV too low, and Fe's mean surface energy matched measurement; other magnets' are untested."}, "notes": ["The slab was started in the crystal's magnetic order, and no other was tried at the face.", "The surface stress is rough: in our test on one face of a metal, it went from 0.8 to 1.9 N/m with the mesh and the thickness.", "The moments are sizes, for each element's outermost atoms, however deep those lie. Each is within a sphere whose radius is about 0.4 of its atom's shortest bond, so a change in that bond at the face changes the value by that alone.", "The cut breaks 27.3 Al–Al (2.74 Å) and 27.3 Mn–Al (2.74 Å) bonds per nm², for the two new faces together.", "The slab's two sides differ, so its energy and stress are their means, and any pair of numbers is in the order of the terminations.", "The slab is bare and stoichiometric. A learned potential (PET-OMat) chose its cut and starting positions, from which r²SCAN relaxed it, with its middle held. A reconstruction may have been missed, and no other thickness was tried.", "The remaining notes are on the crystal's structure and ground state.", "r²SCAN can give a metal moments that are too large, or that the real one lacks, and can choose the wrong order."], "values": {"mean_surface_energy_J_per_m2": 1.43, "work_function_eV": [4.48, 4.45], "mean_tensile_surface_stress_averaged_over_directions_N_per_m": 1.9, "outer_atoms_move_out_from_slab_middle_A": [{"Al": 0.08}, {"Mn": -0.12, "Al": 0.24}], "moment_within_spheres_of_topmost_atoms_μB": [{"Mn": 3.25}, {"Mn": 3.29}], "their_moment_within_spheres_in_the_crystal_μB": [{"Mn": 2.91}, {"Mn": 2.91}]}, "structure": {"cell": {"a": 3.827, "c": 7.852}, "sites": [["Mn", "2a", 0, 0, 0], ["Al", "2b", 0, 0, 0.5], ["Al", "4d", 0, 0.5, 0.25]], "relaxed_in": "r²SCAN", "starting_structure": "a calculated one from the Open Quantum Materials Database", "slab": {"atoms": 16, "thickness_A": 15.7, "surface_cell": {"a": 3.83, "b": 3.83, "gamma": 90.0}}}, "ground_state": {"method": "r²SCAN", "program": "dft", "energy_above_hull_meV_per_atom": 4, "magnetic_order": "antiferromagnetic"}, "run_times": {"this_property": ["The learned potential PET-OMat, first guess at the structure, which DFT may not use (8 atoms): 7 s on 4 vCPUs (Intel Xeon).", "The learned potential PET-OMat, screening and relaxations of candidate slabs, 3 runs (at most 96 atoms): from 35 s (1 face) to 2.0 min (13 faces) on 16 vCPUs, summing to 3.3 min.", "r²SCAN relaxation in a fixed cell (40 atoms, 28 k-points, spin-polarised, cell with vacuum, 5 steps): 4 s on one H100 GPU.", "r²SCAN single point (40 atoms, 60 k-points, spin-polarised, cell with vacuum): 39 s on 16 vCPUs (Intel Xeon Platinum 8488C).", "r²SCAN single point, 2 runs (spin-polarised): 38 s (8 atoms, 1,800 k-points) and 1.8 min (16 atoms, 1,064 k-points) on 4 vCPUs (Intel Xeon Platinum 8488C).", "r²SCAN relaxation in a fixed cell, 3 runs (spin-polarised, cell with vacuum): from 10 s (16 atoms, 100 k-points, 4 steps) to 2.4 min (64 atoms, 25 k-points, 5 steps) on 16 vCPUs, summing to 3.8 min.", "r²SCAN single point, 5 runs (spin-polarised): from 7 s (8 atoms, 2,025 k-points) to 3.7 min (64 atoms, 56 k-points, cell with vacuum) on 16 vCPUs (Intel Xeon), summing to 6.0 min.", "Together these used 3.8 vCPU-hours and 4 s of an H100.", "These runs were for 4 cuts of its faces together."]}}